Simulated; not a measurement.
{"formula": "LuNiC2", "space_group": "Amm2", "property": "sound speeds, the Debye temperature, and rough estimates of the thermal conductivity", "method": {"name": "Christoffel's equation for sound, starting from the crystal as relaxed in LAK", "program": "VASP 6.6.1", "run_in": "LAK", "by_quantity": ["Debye temperature, longitudinal speed of sound, transverse speed of sound: LAK, from the elastic constants"], "in_general": "The elastic constants, from strained cells in the ground state's own method, give the speeds and the Debye temperature. Cahill's model gives the conductivity of a glass, and Slack's formula a rough one for the crystal, with no scattering calculated and the anharmonicity guessed from Poisson's ratio. In our test on 51 measured crystals, with r²SCAN's elastic constants, Slack's was typically off by a factor of 2.6, either way. The ground state's own program gives the stresses. Our own scripts fit the elastic constants to them, and apply the published formulas."}, "values": {"longitudinal_sound_speed_of_a_polycrystal_in_km/s": 5.83, "shear_sound_speed_of_a_polycrystal_in_km/s": 3.38, "Debye_mean_of_the_sound_speeds_in_km/s": 3.72, "highest_sound_speed_in_any_direction_in_km/s": 6.79, "lowest_sound_speed_in_any_direction_in_km/s": 3.08, "acoustic_impedance_of_a_polycrystal_in_MRayl": 53.0, "Debye_temperature_from_the_elastic_constants_in_K": 487, "least_lattice_thermal_conductivity_at_300_K_by_Cahill's_model_in_W/(m_K)": 1.16, "lattice_thermal_conductivity_at_300_K_by_Slack's_formula_in_W/(m_K)": null}, "structure": {"cell": {"a": 3.489, "b": 4.488, "c": 6.006}, "sites": [["Lu", "2a", 0, 0, 0], ["Ni", "2b", 0.5, 0, 0.3908], ["C", "4e", 0.5, 0.1533, 0.6985]], "relaxed_in": "LAK", "starting_structure": "a calculated one from the Materials Project"}, "notes_on_the_results": {"notes": ["Sound, from the elastic constants by VASP's LAK: in a polycrystal 5.83 km/s lengthwise and 3.38 in shear, from a bulk modulus of 170 GPa, a shear modulus of 104 GPa and a density of 9.10 g/cm³. Its acoustic impedance is 53.0 MRayl.", "The three waves' speeds in km/s are 5.00, 3.12 and 3.08 along a; 6.72, 3.86 and 3.12 along b; 6.21, 3.86 and 3.08 along c. Over all directions they range from 3.08 to 6.79.", "Debye temperature: 487 K, from a mean speed of 3.72 km/s, which is over the single crystal's directions and weights the slowest waves most.", "Cahill's model gives 1.16 W/(m K) at 300 K for the conductivity that its lattice would have as a glass, which is roughly the least that it could have.", "In LAK it is a metal, whose electrons carry and scatter heat, so Slack's estimate is left out."]}, "run_times": {"this_calculation": ["The learned potential PET-OMat, finite-difference Hessian to precondition DFT's relaxation, 6 runs (4 atoms): 7 to 8 s each on 4 vCPUs (Intel Xeon), summing to 43 s.", "VASP, LAK relaxation in a fixed cell for the elastic constants, 6 runs (4 atoms, 8,400 k-points): from 47 min (5 steps) to 74 min (4 steps) on 32 vCPUs, summing to 6.1 h.", "Together these used 195 vCPU-hours."]}}